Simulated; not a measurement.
{"formula": "Be2SnGeP4", "space_group": "I-4", "property": "lattice thermal conductivity", "of": {"temperature_K": 600}, "method": {"name": "the phonons' Boltzmann equation with three-phonon, four-phonon and isotope scattering, and wave-like tunnelling between branches, on forces from r²SCAN", "program": "The DFT code, phono3py 4.13 and FourPhonon 1.3, with our own scripts for the force constants", "known_error": "In our test of r²SCAN near 300 K on 44 crystals that are bonded in three dimensions, it lay typically 13% above single crystals' measured values and 50% above polycrystals', and one in ten was off by a factor of 2."}, "notes": ["Sn and Ge are ordered here on sites with like surroundings, over which a real sample may mix them at random. The conductivity is the ordered model's. Scattering by disorder is left out, so the disordered alloy's may be several times lower, above all where it mixes unlike masses.", "The conductivity is a mean over directions, for the perfect lattice as it is at 0 K, whether or not that survives to this temperature.", "The force constants were fitted to the forces in 178 randomly displaced supercells, with Born charges found by perturbation theory with r²SCAN.", "The strongest bonds set the cubic forces' share, which says little of a loosely held atom.", "The carriers' medians are weighted by the heat that each mode carries, and that of the free path needn't be the product of the other two. These medians follow whichever modes still carry the heat, so more scattering can raise them.", "Branches are counted from the lowest at each wavevector.", "The phonons' mesh has 1,210 wavevectors, and a listed mode's share of the heat is that of all its equivalent wavevectors together. The modes nearest Γ also stand for the longer waves that the mesh misses, so their shares, and those of the lowest frequencies, depend on the mesh.", "Tunnelling between branches is in the conductivity, and is left out of the shares of the heat and of the medians.", "The grains' walls are taken to scatter every phonon. The values by axis within one grain have the bulk crystal's tunnelling.", "Wavevectors q are in the reciprocal axes of the conventional cell.", "The values leave out spin–orbit coupling.", "The remaining notes are on the crystal's structure and ground state.", "The gap in r²SCAN is typically 20 to 30% too narrow, by our tests."], "structure": {"cell": {"a": 5.298, "c": 10.646}, "sites": [["Be", "2a", 0, 0, 0], ["Be", "2c", 0, 0.5, 0.25], ["Sn", "2b", 0, 0, 0.5], ["Ge", "2d", 0, 0.5, 0.75], ["P", "8g", 0.2121, 0.235, 0.1302]], "relaxed_in": "r²SCAN", "starting_structure": "a calculated one from the Open Quantum Materials Database"}, "values": {"conductivity_W_per_m_K": 18, "conductivity_by_axis_W_per_m_K": {"a": 19, "b": 19, "c": 16}, "isotopically_pure_conductivity_W_per_m_K": 19, "conductivity_in_100_nm_grains_W_per_m_K": 7.2, "conductivity_by_axis_within_one_100_nm_grain_W_per_m_K": {"a": 7.7, "b": 7.7, "c": 6.2}, "frequency_below_which_heat_is_carried_in_100_nm_grains_cm-1": {"50%": 84, "90%": 229}, "percent_of_heat_by_the_lowest_three_branches_in_100_nm_grains": 69, "lattice_thermal_diffusivity_mm2_per_s": 8.5, "isochoric_heat_capacity_MJ_per_m3_K": 2.09, "heat_carriers": {"median_free_path_nm": 160, "median_speed_km_per_s": 3.3, "median_lifetime_ps": 49, "percent_of_heat_capacity_that_carries_half_the_heat": 0.72}, "frequency_below_which_heat_is_carried_cm-1": {"50%": 68, "90%": 130}, "percent_of_heat_by_frequency_cm-1": {"0 to 50": 32, "50 to 75": 32, "75 to 100": 21, "100 to 125": 5, "125 to 150": 4, "150 to 175": 0, "175 to 200": 1, "200 to 225": 1, "over 225": 4}, "percent_of_heat_by_branch": {"1": 35, "2": 22, "3": 30, "4": 3, "5": 3, "6": 1, "7 to 24": 7}, "modes_that_carry_the_most_heat": [{"branch": 3, "at": "q = (1/11, 0, 0)", "equivalent_wavevectors": 4, "frequency_cm-1": 35, "speed_km_per_s": 6.1, "lifetime_ps": 220, "percent_of_heat": 7.7}, {"branch": 1, "at": "q = (1/11, 0, 1/5)", "equivalent_wavevectors": 8, "frequency_cm-1": 29, "speed_km_per_s": 3.3, "lifetime_ps": 350, "percent_of_heat": 6.6}, {"branch": 1, "at": "q = (1/11, 1/11, 0)", "equivalent_wavevectors": 4, "frequency_cm-1": 27, "speed_km_per_s": 3.3, "lifetime_ps": 480, "percent_of_heat": 4.3}, {"branch": 3, "at": "q = (1/11, 0, 1/5)", "equivalent_wavevectors": 8, "frequency_cm-1": 55, "speed_km_per_s": 6.0, "lifetime_ps": 49, "percent_of_heat": 3.0}, {"branch": 3, "at": "q = (0, 0, 1/5)", "equivalent_wavevectors": 2, "frequency_cm-1": 39, "speed_km_per_s": 6.0, "lifetime_ps": 160, "percent_of_heat": 3.0}, {"branch": 3, "at": "q = (1/11, 1/11, 0)", "equivalent_wavevectors": 4, "frequency_cm-1": 54, "speed_km_per_s": 6.2, "lifetime_ps": 66, "percent_of_heat": 2.1}, {"branch": 3, "at": "q = (1/11, 1/11, 1/5)", "equivalent_wavevectors": 8, "frequency_cm-1": 69, "speed_km_per_s": 6.0, "lifetime_ps": 38, "percent_of_heat": 2.1}, {"branch": 3, "at": "q = (2/11, 0, 0)", "equivalent_wavevectors": 4, "frequency_cm-1": 69, "speed_km_per_s": 5.4, "lifetime_ps": 93, "percent_of_heat": 1.9}], "heat_capacity_weighted_anharmonic_linewidth_percent_of_frequency": 0.77, "cubic_forces_at_classical_thermal_displacements_percent_of_harmonic": 21, "four_phonon_percent_of_heat_carrying_phonons_scattering": 12, "tunnelling_percent_of_conductivity": 1}, "ground_state": {"method": "r²SCAN", "program": "dft", "energy_above_hull_meV_per_atom": 15, "magnetic_order": "none"}, "notes_on_the_results": {"notes": ["The conductivity would be 15% higher without four-phonon scattering, and 1% lower in the relaxation-time approximation.", "Our own correction for the longest sound waves, which phono3py's mesh samples poorly, gives 13% of the conductivity.", "By the fitted force constants, the lowest optical mode at Γ is 121 cm⁻¹, moving the atoms mostly perpendicular to c, with 41% of its kinetic energy on Sn, 33% on Ge and 24% on P; and the lowest mode of the waves that double the cell, at q = (1/2, 1/2, 0), is 84 cm⁻¹, with 65% of its kinetic energy on Sn, 22% on P and 12% on Ge.", "A separate calculation of its harmonic spectrum, by frozen waves, found no imaginary mode at its own wavevectors."]}, "run_times": {"this_property": ["Drawing of randomly displaced supercells: 2 s on 4 vCPUs (AMD EPYC).", "r²SCAN single point, 52 runs: from 7 s (40 atoms, 12 k-points) to 18 s (40 atoms, 24 k-points) on 16 vCPUs (AMD EPYC), summing to 8.7 min.", "r²SCAN single point, 130 runs: from 8 s (24 atoms, 12 k-points) to 26 s (40 atoms, 9 k-points) on 4 vCPUs (AMD EPYC), summing to 36 min.", "r²SCAN DFPT permittivity and Born charges with their ground state (8 atoms, 144 k-points, further k-points of its own for the field's response): 13 s on 16 vCPUs (AMD EPYC).", "phono3py and FourPhonon, phonon Boltzmann transport with three-phonon scattering and randomly sampled four-phonon processes, after a fit of force constants to given forces (8 atoms, 1,210 three-phonon q-points): 4.3 min on 16 vCPUs (AMD EPYC).", "Together these used 6.0 vCPU-hours."]}}